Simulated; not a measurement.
{"formula": "SrCaSi2", "space_group": "Pmc2_1", "property": "orbital make-up of the electronic states", "method": {"name": "r²SCAN, with Löwdin's projections of the states", "program": "our DFT code", "known_error": "In our tests on 61 crystals, our DFT code and VASP agreed within 0.05 eV on a centre and 1 point on a share nine times in ten, but another choice of orbitals often changes a share by 10 to 60% of itself, and typically moves a centre by 0.1 eV, or by 0.3 for an early metal's d and 0.7 for a metal's p."}, "notes": ["Our DFT code projects the states on free atoms' orbitals, made orthogonal by Löwdin's method, and our own script averages over energy, so counts and shares are approximate.", "A shell's centre is the mean energy of the middle 80% of its filled states, over all its element's atoms, and its marks are the means around their 10% and 90% points. Its count includes its share of the bonds, so a formally empty shell has one too.", "Energies are from the Fermi level, and states are counted down to −17 eV. A shell may have gaps between its marks, so its centre is a mean and needn't be a level. Weight in a distant band can pull a mark far out, and the centre too.", "Densities of states are of both spins, and are converged to about 5%, except beside narrow peaks and in dips. Those at the Fermi level are averaged over about 0.1 eV, so beside a steep edge they take in its tail.", "The rest of the states lies in shells that aren't named, such as most elements' outer s, or in no orbital, as between the atoms. Most metals' empty p shells aren't projected on, so their neighbours' counts and shares take in part of that weight.", "The empty d shells of Sr and Ca are projected on for the shares, and not for the counts.", "The d shells of Sr and Ca are wide enough to take in part of the neighbours' states, so their weight at the Fermi level can be too high."], "caution": "The crystal's structure or ground state is in some doubt; see the notes after the results.", "structure": {"cell": {"a": 3.974, "b": 5.983, "c": 8.65}, "sites": [["Sr", "2a", 0, 0.1375, 0], ["Ca", "2b", 0.5, 0.3623, 0.362], ["Si", "2a", 0, 0.3697, 0.6445], ["Si", "2b", 0.5, 0.1517, 0.713]], "relaxed_in": "r²SCAN", "starting_structure": "a calculated one from the Alexandria database"}, "values": {"filled_shells": {"Si 3p": {"electrons_per_atom": 3.6, "centre_eV": -2.73, "lower_mark_eV": -6.2, "upper_mark_eV": -1.0}}, "states_at_the_fermi_level_per_eV_per_atom": 0.3, "mean_states_per_eV_per_atom_in_ranges_from_the_fermi_level": {"−1.5 to 0 eV": 0.32, "−0.3 to 0 eV": 0.19, "0 to 0.3 eV": 0.48, "0 to 1.5 eV": 0.57}, "shares_at_the_fermi_level_percent": {"Sr 4d": 36, "Si 3p": 24, "Ca 3d": 24, "the rest": 16}, "states_at_the_fermi_level_per_eV_per_atom_of_its_element": {"Sr 4d": 0.43, "Ca 3d": 0.28, "Si 3p": 0.14}}, "ground_state": {"method": "r²SCAN", "program": "our DFT code", "energy_above_hull_meV_per_atom": 25, "magnetic_order": "none"}, "notes_on_the_results": {"notes": ["Within 1.5 eV of the Fermi level the density of states, per eV and atom and averaged over about 0.1 eV, is highest (0.69) at +0.35 eV. Within 1.5 eV of the Fermi level it is lowest (0.17) at −0.25 eV.", "The remaining notes are on the crystal's structure and ground state.", "Another structure of this formula, one from OQMD in space group Amm2, lies 11 meV per atom below the crystal."]}, "run_times": {"this_property": ["Our DFT code, r²SCAN single point with density of states, 2 runs (8 atoms, 216 k-points, 1,496-point k-mesh for the density of states): 27 to 30 s each on 16 vCPUs (AMD EPYC).", "Of these, the runs added for the analysis of the shells (methods run: r²SCAN) used 7.2 vCPU-minutes.", "Of these, the runs added for the analysis of the Fermi level (methods run: r²SCAN) used 8.0 vCPU-minutes.", "A calculation may also rest on runs that weren't added for it."]}}